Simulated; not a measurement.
{"formula": "Y2CuAu", "space_group": "Amm2", "property": "relaxed structure and formation energy", "method": {"name": "r²SCAN", "program": "our DFT code", "known_error": "On alloys and other crystals with few anions or none in our tests, it missed measured formation enthalpies by 0.05 eV per atom and volumes by 1.5% on average. Its competing phases and elements may have used any of our builds. Put on one zero, their energies agreed within 0.13 meV per atom in nine of ten, but about one magnetic run in fifty ended in another state."}, "notes": ["A learned potential took the relaxation's first steps, and DFT finished it. No distortion of lower symmetry was looked for, except any that an order of spins or orbitals brings, so the crystal may be unstable against one.", "The values with spin–orbit coupling rest on a further run, with no atom moved. All the others leave it out. In our tests on six compounds, our DFT code and VASP differed by 0.01 eV per atom on average in the coupling's effect on the formation energy.", "The hull is built from a list of measured and predicted phases of these elements, in the same method. Most of those were relaxed by a learned potential and then loosely by DFT, which in a few left the potential's cell as it was.", "In our tests the cohesive energies of 22 transition metals missed by 0.4 eV per atom on average, and a compound carries its elements' errors in proportion.", "The states at the Fermi level are averaged over about 0.1 eV.", "A label such as Y1 counts that element's sites, in the structure's order.", "The formation energy is relative to hcp Y (ferromagnetic in r²SCAN, unlike the real metal; the moments lower that metal by about 40 meV per Y atom), fcc Cu and fcc Au."], "values": {"formation_energy_eV_per_atom": -0.593, "energy_above_hull_meV_per_atom": 6, "cohesive_energy_eV_per_atom": 4.48, "band_gap_eV": 0.0, "states_at_fermi_level_per_eV_per_atom": 0.74, "unenhanced_sommerfeld_coefficient_mJ_per_K2_per_mol_of_atoms": 1.73, "density_g_per_cm3": 7.98, "volume_Å3_per_atom": 22.8, "magnetic_order": "none", "formation_energy_with_spin_orbit_eV_per_atom": -0.619, "band_gap_with_spin_orbit_eV": 0.0, "states_at_fermi_level_with_spin_orbit_per_eV_per_atom": 0.74, "dimensions_of_bonding": 3, "is_polar": true, "nearest_neighbours_Å": {"Cu–Au": 2.82, "Y–Au": 2.98, "Y–Cu": 2.99}, "neighbours": {"Y1": "3 Cu (2 at 2.99 and 1 at 3.01 Å) and 4 Au at 3.02 Å", "Y2": "3 Au (2 at 2.98 and 1 at 3.03 Å) and 4 Cu at 3.02 Å", "Cu": "2 Au at 2.82 Å and 7 Y (2 at 2.99, 1 at 3.01 and 4 at 3.02 Å)", "Au": "2 Cu at 2.82 Å and 7 Y (2 at 2.98, 4 at 3.02 and 1 at 3.03 Å)"}, "shortest_distances_of_other_pairs_Å": {"Y–Y": 3.74, "Cu–Cu": 3.76, "Au–Au": 3.76}, "lowest_mixture_of_other_formulas": [{"formula": "YAu", "space_group": "Cmcm", "share_of_atoms": 0.5, "formation_energy_eV_per_atom": -0.957, "structure_is_from": "the Materials Project"}, {"formula": "YCu", "space_group": "Pnma", "share_of_atoms": 0.5, "formation_energy_eV_per_atom": -0.242, "structure_is_from": "the Materials Project"}], "energy_above_that_mixture_meV_per_atom": 6}, "structure": {"cell": {"a": 4.548, "b": 3.759, "c": 10.668}, "sites": [["Y", "2a", 0, 0, 0], ["Y", "2b", 0.5, 0, 0.2778], ["Cu", "2a", 0, 0, 0.7179], ["Au", "2b", 0.5, 0, 0.5614]], "relaxed_in": "r²SCAN", "before_relaxation": {"source": "a calculated one from the Alexandria database", "space_group": "Amm2", "cell": {"a": 4.585, "b": 3.766, "c": 10.746}, "sites": [["Y", "2a", 0, 0, 0], ["Y", "2b", 0.5, 0, 0.2802], ["Cu", "2a", 0, 0, 0.7198], ["Au", "2b", 0.5, 0, 0.5624]]}}, "notes_on_the_results": {"notes": ["Another structure of this formula, one from Alexandria in space group P2_1/m, lies 2 meV per atom below the crystal, which counts as a tie, and has nearly the same volume.", "No lower state came from starting with parallel or opposed spins."]}, "run_times": {"relaxation_and_ground_state": ["The learned potential PET-MAD, first guess at the structure, which DFT may not use (4 atoms): 17 s on 4 vCPUs (AMD EPYC).", "Our DFT code, r²SCAN single point, 11 runs: from 7 s (4 atoms, 384 k-points, light settings) to 35 s (8 atoms, 192 k-points, spin-polarised, light settings) on 4 vCPUs (AMD EPYC), summing to 3.5 min.", "Our DFT code, r²SCAN relaxation (4 atoms, 420 k-points, 5 steps): 17 s on 4 vCPUs (AMD EPYC).", "Our DFT code, r²SCAN relaxation (4 atoms, 2,352 k-points, 6 steps): 29 s on 16 vCPUs (AMD EPYC).", "Our DFT code, r²SCAN single point with band energies (4 atoms, 480 k-points, bands at 369 k-points): 23 s on 4 vCPUs (AMD EPYC).", "Our DFT code, r²SCAN single point with density of states (4 atoms, 1,944 k-points): 17 s on 16 vCPUs (AMD EPYC).", "Our DFT code, r²SCAN+SOC single point with density of states (4 atoms, 1,944 k-points): 42 s on 16 vCPUs (AMD EPYC).", "Together these used 41 vCPU-minutes."]}}